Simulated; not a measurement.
{"formula": "NiAsO4", "space_group": "I4_1md", "property": "refractive index and optical absorption", "method": {"name": "r²SCAN+U by independent particles, moved to HSE06's gap, without excitons, local fields, phonons or spin–orbit coupling", "program": "dft", "known_error": "We have no test on magnets, and in our tests on 54 other crystals with direct gaps over 1.2 eV, it missed the refractive index measured below the gap by 3% on average."}, "notes": ["HSE06 can hold up moments and open a false gap in a compound that is really a metal, as many with one d electron or a mixed valence are.", "The onsets share the error of HSE06's gap. In our tests on 44 magnetic insulators of 3d metals, HSE06 missed the measured gap, mostly an edge of absorption, by 0.7 eV on average, and was usually too wide.", "Coordinates of k are in the reciprocal axes of the conventional cell.", "The remaining notes are on the crystal's structure and ground state.", "In our tests on oxides, the gap in r²SCAN with a U missed measured ones by 0.5 eV on average, and was about as often too wide as too narrow.", "r²SCAN+U can choose the wrong magnetic order, or give one to a crystal that really has none."], "caution": "Some of these results are doubtful; see the notes after them.", "values": {"refractive_index_at_long_wavelengths": 3.0, "electronic_permittivity": 8.98, "refractive_index_at_589_nm": 4.1, "refractive_index_at_589_nm_by_polarisation": {"across c": 4.09, "along c": 4.25}, "birefringence_at_long_wavelengths": 0.059, "birefringence_at_589_nm": 0.168, "abbe_number": null, "onset_of_direct_absorption_at_1_per_μm_eV": 1.55, "onset_above_band_gap_eV": 0.19, "onset_of_direct_absorption_at_10_per_μm_eV": 1.63, "direct_absorption_at_589_nm_per_μm": 30, "efficiency_of_an_ideal_solar_cell_0.5_μm_thick_by_direct_absorption_percent": 26.5}, "structure": {"cell": {"a": 6.273, "c": 5.7}, "sites": [["Ni", "4a", 0, 0, 0], ["As", "4a", 0, 0, 0.4881], ["O", "8b", 0, 0.188, 0.254], ["O", "8b", 0, 0.1901, 0.732]], "relaxed_in": "r²SCAN+U (U = 2.4 eV on Ni)", "starting_structure": "a calculated one from the Alexandria database"}, "ground_state": {"method": "r²SCAN+U", "program": "dft", "energy_above_hull_meV_per_atom": 104, "magnetic_order": "ferromagnetic"}, "notes_on_the_results": {"notes": ["Every transition is moved up by 1.10 eV, which makes the least direct gap 1.55 eV, as in HSE06. The band gap in HSE06 is 1.36 eV, and without phonons nothing is absorbed between the two.", "The transition across r²SCAN+U's least direct gap, at a point near k = (0, 0, 0.31), is weak: its Kane energy 2|p|²/m is 0.77 eV, as a mean over polarisations (1.1 across c and 0.00 along c). That is summed over the 2 transitions within about 0.03 eV of the lowest. The first transition at that point whose mean Kane energy is 1 eV or more lies 2.85 eV higher. But absorption is strong just above that gap, so the transition across the least direct gap doesn't describe the edge.", "Some polarisation reaches 1 per μm at 1.55 eV, and at 1.67 eV all of them do, a spread of 0.12 eV. By axis, it is first reached at 1.55 eV across c and 1.67 eV along c.", "Up to 9 eV, the mean ε₂, smoothed, has peaks of 17 at 2.5 eV, 4.0 at 4.7 eV and 4.1 at 6.7 eV.", "Light of 589 nm lies above the direct gap, so the index there is the real part of a complex one, which we haven't tested and which can change fast with the wavelength. The mean index doesn't rise from 656 nm to 486, where it is 3.70 and 3.15, so it has no Abbe number.", "Sunlight (AM1.5G) offers 34.2 mA/cm² above the band gap of 1.36 eV, of which a film 500 nm thick on a mirror, with no reflection at its front, absorbs 27.1 by direct transitions. With only the radiative loss of a perfect absorber with that gap, a film's efficiency would be 26.5%. That is as uncertain as the absorption near the edge.", "The shift exceeds the gap that it corrects, so the strength of the absorption near the edge is uncertain. Where that absorption is strong, the index is uncertain too, even at long wavelengths. In a magnet one shift for all transitions is crude, and those within an ion's own shell, which colour many such crystals, are missing."]}, "run_times": {"this_property": ["HSE06 single point with band energies (12 atoms, 4×4×4 k-mesh, bands at 2 k-points, spin-polarised): 43 s on 16 vCPUs (AMD EPYC).", "r²SCAN+U single point with independent-particle optics, 2 runs (12 atoms, 360 k-points, spin-polarised): 88 s (1 k-point for the optics, 24 empty bands) and 9.4 min (39 empty bands) on 4 vCPUs (AMD EPYC).", "Together these used 55 vCPU-minutes."]}}